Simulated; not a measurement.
{"material": "Pm-3m SrTiO₃(110), distorted by relaxation, on Fm-3m CoSi₂(110)", "what": "A dielectric film's permittivity, and the inverse capacitance of its ideal interface, calculated in r²SCAN+rVV10", "check_against_measurements": "The interface capacitance from this method failed its check against measurements, so it is only an ideal, abrupt interface's and shouldn't be taken for a real device's. On six measured capacitors it did worse than guessing, being about 60 m²/F too low for two of amorphous Al₂O₃, for which sapphire stood in, and from 7 too low to 9 too high for the others. The permittivities were far better than guessing, but also missed the bars that were set beforehand: the static one through a few crystals with soft modes, and the electronic one narrowly.", "cell": {"method": "Both lattices are from r²SCAN+rVV10 in VASP, and the electrode is strained to fit the film. This is the pair's smallest fit, whose faces needn't be those that would grow. The learned potential PET-MAD, with D3's dispersion, relaxed 32 placings and chose the endings and how the two lie. r²SCAN+rVV10 in our DFT code then relaxed the stack to 0.01 eV/Å, within any symmetry that it nearly had, and with the electrode's last 3 Å held where that potential left it. The DFT runs have no spin. It wasn't searched for unstable modes, and nothing tests whether the two would react.", "film": {"bulk_lattice_lengths_A": [3.902, 3.902, 3.902], "atoms": 40, "thickness_between_outer_atoms_A": 21.4, "plane_at_the_interface_before_relaxing": "1 O"}, "electrode": {"bulk_lattice_lengths_A": [5.308, 5.308, 5.308], "atoms": 18, "thickness_between_outer_atoms_A": 9.1, "plane_at_the_interface_before_relaxing": "1 Co and 2 Si", "strain_in_the_plane": "+4.0% and +4.0%"}, "shortest_distance_across": "1.65 Å, from the electrode's Si to the film's O"}, "warnings": ["Some of these results are doubtful; see the notes after them."], "with_frozen_ions": {"method": "r²SCAN+rVV10, with electrons and then holes drawn in by a charged sheet over the film. The ions are frozen.", "program": "our DFT code", "no_value": "The gate changed the filling of the film's own levels by more than our limit, which is 2% of the added carriers, with both electrons and holes. That says nothing of a real stack's leakage, since this functional's gaps are too narrow and the levels may belong to the film's cut faces."}, "bulk_crystal": {"method": "The dielectric response of the film's bulk crystal in r²SCAN+rVV10, along the film's normal, at 0 K and in a fixed cell", "program": "our DFT code", "known_error": "Against measurements, the electronic value was 5% too high on average (41 crystals). The static one was a median of 5% off (43), but up to 60% too high where a mode is soft, and over three times too high in rutile.", "why_null": "The crystal has an unstable mode at 0 K, and so no static permittivity.", "pressure_at_this_lattice_GPa": -0.8, "static_permittivity": null, "electronic_permittivity": 5.65}, "structure": {"about": "As relaxed above. The first 40 atoms are the film's.", "cell_in_the_plane_A": [[3.902, 0.0], [0.0, 5.518]], "symbols": "O Sr Ti O O O Sr Ti O O O Sr Ti O O O Sr Ti O O O Sr Ti O O O Sr Ti O O O Sr Ti O O O Sr Ti O O Co Si Si Co Si Si Co Si Si Co Si Si Co Si Si Co Si Si", "positions_A": "1.95 1.63 37.63; 0.00 2.80 36.61; 1.95 0.23 36.59; 0.00 5.34 36.70; 1.95 3.91 35.40; 1.95 1.16 35.03; 0.00 0.03 33.81; 1.95 2.84 33.88; 3.90 2.72 33.86; 1.95 1.45 32.35; 1.95 4.22 32.59; 0.00 2.79 31.11; 1.95 0.06 31.09; 0.00 -0.03 31.09; 1.95 4.04 29.79; 1.95 1.28 29.62; 0.00 0.01 28.34; 1.95 2.78 28.36; 0.00 2.74 28.33; 1.95 1.44 26.87; 1.95 4.20 27.02; 0.00 2.77 25.61; 1.95 0.01 25.61; 0.00 -0.01 25.56; 1.95 4.06 24.26; 1.95 1.30 24.10; 0.00 -0.01 22.87; 1.95 2.75 22.86; 0.00 2.76 22.79; 1.95 1.49 21.31; 1.95 4.25 21.52; 3.90 2.75 20.12; 1.95 5.50 20.12; 0.00 0.03 20.03; 1.95 3.99 18.82; 1.95 1.28 18.47; 0.00 5.47 17.43; 1.95 2.77 17.33; 3.90 2.84 17.18; 1.95 4.52 16.26; 1.95 5.38 6.00; 0.00 4.16 6.02; 0.00 1.08 6.02; 0.00 2.62 7.69; 1.95 1.31 7.71; 1.95 3.93 7.71; 1.95 5.38 9.51; 0.00 4.08 9.52; 0.00 1.17 9.52; 0.00 2.63 11.33; 1.95 1.32 11.31; 1.95 3.93 11.30; 1.95 5.38 13.12; 0.00 4.03 13.15; 0.00 1.18 13.12; 0.00 2.45 15.07; 1.95 1.35 14.80; 1.95 3.89 14.73"}, "notes_on_the_results": {"warnings": ["In the film's middle, bonds have changed by 0.06 Å rms and the spacing by −0.1%. So it is no longer quite the named crystal."]}, "run_times": ["structure search with the learned potential PET-MAD and D3 (58 atoms): 126 s on 16 vCPUs (AMD EPYC).", "r²SCAN+rVV10 relaxation of the stack in our DFT code (58 atoms): 159 s on 16 vCPUs (AMD EPYC).", "r²SCAN+rVV10 gating of the stack with frozen ions in our DFT code, 2 runs (58 atoms): 198 to 206 s each on 16 vCPUs (AMD EPYC).", "r²SCAN+rVV10 dielectric response of the bulk crystal in our DFT code (5 atoms): 20 s on 16 vCPUs (AMD EPYC)."]}